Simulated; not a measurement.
{"formula": "Ba2MgFe2B2P4O18", "space_group": "P1", "property": "band gap", "method": {"name": "HSE06, without phonons or spin–orbit coupling", "program": "dft", "known_error": "In our tests on 44 magnetic insulators of 3d metals, HSE06 missed the measured gap, mostly an edge of absorption, by 0.7 eV on average, and was usually too wide."}, "notes": ["The least direct gap is taken within one spin.", "Excitations within a partly filled d shell can absorb light far below this gap.", "Coordinates of k are in the reciprocal axes of the conventional cell.", "The remaining notes are on the crystal's structure and ground state.", "r²SCAN+U can choose the wrong magnetic order, or give one to a crystal that really has none."], "caution": "The crystal's structure or ground state is in some doubt; see the notes after the results.", "values": {"band_gap_eV": 3.64, "gap_type": "between opposite spins", "valence_top_at": "zone-boundary point k = (0, 0.5, 0)", "conduction_bottom_at": "Γ", "least_direct_gap_eV": 3.86, "least_direct_gap_at": "Γ", "sizes_of_the_largest_moments_within_atomic_spheres_μB": {"Fe": 3.44}}, "structure": {"cell": {"a": 5.333, "b": 8.173, "c": 9.071, "alpha": 85.84, "beta": 89.51, "gamma": 79.43}, "sites": [["Ba", "1a", 0, 0, 0], ["Ba", "1a", 0.4953, 0.2312, 0.4247], ["Mg", "1a", 0.0244, 0.6669, 0.2605], ["Fe", "1a", 0.0508, 0.9041, 0.5643], ["Fe", "1a", 0.4537, 0.3061, 0.885], ["B", "1a", 0.678, 0.607, 0.9504], ["B", "1a", 0.8013, 0.5993, 0.4994], ["P", "1a", 0.4903, 0.8086, 0.3026], ["P", "1a", 0.5293, 0.91, 0.7872], ["P", "1a", 0.9716, 0.3701, 0.1419], ["P", "1a", 0.9843, 0.2947, 0.6583], ["O", "1a", 0.077, 0.4231, 0.2851], ["O", "1a", 0.1828, 0.2753, 0.0523], ["O", "1a", 0.248, 0.3341, 0.6802], ["O", "1a", 0.2708, 0.867, 0.7546], ["O", "1a", 0.3143, 0.7595, 0.1884], ["O", "1a", 0.344, 0.9386, 0.3971], ["O", "1a", 0.4923, 0.0474, 0.8972], ["O", "1a", 0.5007, 0.5266, 0.919], ["O", "1a", 0.5835, 0.6393, 0.4057], ["O", "1a", 0.6788, 0.9507, 0.6515], ["O", "1a", 0.7113, 0.7613, 0.881], ["O", "1a", 0.7296, 0.858, 0.2326], ["O", "1a", 0.7573, 0.2733, 0.167], ["O", "1a", 0.7932, 0.4555, 0.5865], ["O", "1a", 0.8497, 0.2458, 0.7966], ["O", "1a", 0.8724, 0.5549, 0.0618], ["O", "1a", 0.9901, 0.6866, 0.4847], ["O", "1a", 0.9978, 0.1664, 0.5401]], "relaxed_in": "r²SCAN+U (U = 2.5 eV on Fe)", "starting_structure": "a calculated one from the Materials Project"}, "ground_state": {"method": "r²SCAN+U", "program": "dft", "energy_above_hull_meV_per_atom": 85, "band_gap_eV": 2.96, "magnetic_order": "ferrimagnetic"}, "notes_on_the_results": {"notes": ["The valence top is in the spin of the positive moments, and the conduction bottom in the other.", "The remaining notes are on the crystal's structure and ground state.", "Another structure of this formula, one from the Materials Project in space group P1 too but with its atoms arranged differently, lies 75 meV per atom below the crystal."]}, "run_times": {"this_property": ["HSE06 single point with band energies (29 atoms, 20 k-points, bands at 6 k-points, spin-polarised): 80 s on 16 vCPUs (AMD EPYC)."]}}